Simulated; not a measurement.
{"formula": "CmZn3As3", "space_group": "R-3", "property": "orbital make-up of the electronic states", "method": {"name": "r²SCAN, with Löwdin's projections of the states", "program": "our DFT code", "known_error": "In our tests on 61 crystals, our DFT code and VASP agreed within 0.05 eV on a centre and 1 point on a share nine times in ten, but another choice of orbitals often changes a share by 10 to 60% of itself, and typically moves a centre by 0.1 eV, or by 0.3 for an early metal's d and 0.7 for a metal's p."}, "notes": ["Our DFT code projects the states on free atoms' orbitals, made orthogonal by Löwdin's method, and our own script averages over energy, so counts and shares are approximate.", "A shell's centre is the mean energy of the middle 80% of its filled states, over all its element's atoms, and its marks are the means around their 10% and 90% points. Its count includes its share of the bonds, so a formally empty shell has one too.", "In our tests against measurement (in arXiv:1505.05245 and arXiv:2007.11150), r²SCAN put the d states of Zn and Cd 1.6 to 3.2 eV too high.", "Energies are from the valence-band top, and states are counted down to −12 eV, or −17 for Cm 6d, Zn 3d, As 4s and As 4p. A shell may have gaps between its marks, so its centre is a mean and needn't be a level. Weight in a distant band can pull a mark far out, and the centre too.", "In reality the 5f states of Cm are much changed by spin–orbit coupling and by correlation, which are left out, so their figures are only a rough guide.", "The shares of the highest filled and the lowest empty state are means over any states that are degenerate with them. Those within 0.3 eV can differ, since a flatter band nearby can outweigh that state.", "The rest of the states lies in shells that aren't named, such as most elements' outer s, or in no orbital, as between the atoms. Most metals' empty p shells aren't projected on, so their neighbours' counts and shares take in part of that weight.", "The d shell of Cm is wide enough to take in part of the neighbours' states, so its weight in the filled states can be too high.", "The remaining notes are on the crystal's structure and ground state.", "Nearly all the compounds of Cm from which the hull is built are copies of like elements' compounds, so a missing competing phase is likelier than usual.", "With spin–orbit coupling a gap in r²SCAN is usually too narrow, so it needn't be nearer the real one than the gap without.", "r²SCAN can choose the wrong magnetic order, or give one to a crystal that really has none."], "caution": "The crystal's structure or ground state is in some doubt; see the notes after the results.", "structure": {"cell": {"a": 7.144, "c": 20.638}, "sites": [["Cm", "6c", 0, 0, 0.1663], ["Zn", "18f", -0.0032, 0.3324, 0.2892], ["As", "18f", -0.0027, 0.3319, 0.7486]], "relaxed_in": "r²SCAN", "starting_structure": "a guess, made by putting other elements into another crystal's structure, with its cell estimated from like compounds, by learned potentials and a fit to DFT's volumes"}, "values": {"filled_shells": {"Cm 6d": {"electrons_per_atom": 2.1, "centre_eV": null, "lower_mark_eV": null, "upper_mark_eV": -1.3}, "Cm 5f": {"electrons_per_atom": 7.2, "centre_eV": -3.61, "lower_mark_eV": -3.8, "upper_mark_eV": -3.1}, "Zn 3d": {"electrons_per_atom": 10.0, "centre_eV": -7.46, "lower_mark_eV": -7.7, "upper_mark_eV": -7.1}, "As 4s": {"electrons_per_atom": 1.7, "centre_eV": -11.04, "lower_mark_eV": -11.9, "upper_mark_eV": -6.3}, "As 4p": {"electrons_per_atom": 4.3, "centre_eV": -2.84, "lower_mark_eV": -5.8, "upper_mark_eV": -1.0}}, "shares_within_0.3_eV_of_the_valence_band_top_percent": {"As 4p": 75, "Cm 5f": 13, "Cm 6d": 4, "Zn 3d": 3, "the rest": 4}, "shares_within_0.3_eV_of_the_conduction_band_bottom_percent": {"Cm 6d": 48, "Cm 5f": 13, "As 4p": 11, "As 4s": 2, "Zn 3d": 1, "the rest": 25}, "shares_of_the_highest_filled_state_percent": {"As 4p": 76, "Cm 5f": 17, "Zn 3d": 4, "Cm 6d": 1, "the rest": 2}, "shares_of_the_lowest_empty_state_percent": {"Cm 6d": 42, "As 4p": 17, "Cm 5f": 5, "As 4s": 2, "Zn 3d": 1, "the rest": 32}}, "ground_state": {"method": "r²SCAN", "program": "our DFT code", "energy_above_hull_meV_per_atom": 0, "magnetic_order": "antiferromagnetic"}, "notes_on_the_results": {"notes": ["Part of Cm 6d lies far down, among the s bands, which pull its lower mark down to −11.1 eV, and can pull its centre too, which comes out at −4.01 eV, so neither is given as a value.", "The remaining notes are on the crystal's structure and ground state.", "The ground state's band edges weren't searched for again with spin–orbit coupling, so its gap with that may be too wide.", "At its size, the gap in r²SCAN is typically 20 to 40% too narrow, by our tests, and can be under half the real one."]}, "run_times": {"this_property": ["Our DFT code, r²SCAN single point with density of states (28 atoms, 48 k-points, 336-point k-mesh for the density of states, spin-polarised): 6.6 min on 16 vCPUs (Intel Xeon)."]}}